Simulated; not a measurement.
{"formula": "Cs5P5Se12", "space_group": "P-4", "property": "the gap and the moments in a hybrid functional", "method": {"name": "a hybrid functional, starting from the crystal as relaxed in r²SCAN+rVV10", "program": "dft", "settings": {"hybrid": "r2SCAN0"}, "run_in": "r²SCAN0", "as_run": ["The DFT code calculated the crystal as relaxed in r²SCAN+rVV10, with no atom moved, in r²SCAN0, which has 25% exact exchange at every range, with the rest of exchange and correlation from r²SCAN."], "in_general": "Bands and any moments are made self-consistent in the hybrid from the ground state's magnetic order, with atoms held and without spin–orbit coupling. The less a crystal screens, the more exact exchange it needs. In our tests against 125 nonmagnetic solids' measured gaps, HSE06 was mostly nearer where PBE0 gave under 5 eV, which averaged 0.5 too wide. PBE0 was nearer above. Beyond 6.5 eV both fell short. The DFT code gives the levels and the moments, and our own scripts find the band edges among them."}, "notes": ["The DFT code calculated the crystal as relaxed in r²SCAN+rVV10, with no atom moved, in r²SCAN0, which has 25% exact exchange at every range, with the rest of exchange and correlation from r²SCAN."], "structure": {"cell": {"a": 13.877, "c": 7.524}, "sites": [["Cs", "2e", 0, 0, 0.2478], ["Cs", "4h", 0.0334, 0.3239, 0.2541], ["Cs", "4h", 0.3141, 0.3455, 0.7299], ["P", "2g", 0, 0.5, 0.7555], ["P", "4h", 0.1132, 0.7444, 0.7469], ["P", "4h", 0.2016, 0.6066, 0.7328], ["Se", "4h", 0.0352, 0.314, 0.7487], ["Se", "4h", 0.1301, 0.5209, 0.9577], ["Se", "4h", 0.1487, 0.8231, 0.5071], ["Se", "4h", 0.151, 0.816, 0.9925], ["Se", "4h", 0.1629, 0.5335, 0.4888], ["Se", "4h", 0.3508, 0.6292, 0.782]], "relaxed_in": "r²SCAN+rVV10", "starting_structure": "a measured one from the Crystallography Open Database"}, "values": {"band_gap_by_r²SCAN0_in_eV": 3.03}, "notes_on_the_results": {"notes": ["Band gap (r²SCAN0): 3.03 eV, indirect, from Γ to M. The least direct gap is 3.26 eV, at Γ. r²SCAN+rVV10's own gap is 1.72 eV, and its least direct gap is 1.86 eV."]}, "run_times": {"this_calculation": ["r²SCAN0 single point with band energies (44 atoms, 4 k-points, bands at 4 k-points): 2.2 min on 32 vCPUs (AMD EPYC)."]}}